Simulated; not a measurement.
{"formula": "BaZr(PO4)2", "space_group": "P-3", "property": "spin–orbit splittings at the band edges", "method": {"name": "r²SCAN with spin–orbit coupling", "program": "dft", "known_error": "In our tests on 11 semiconductors with no atom heavier than tellurium, r²SCAN's split-off energies were typically 5% under the measured ones (in Carrier and Wei, arXiv:cond-mat/0403409), while its gaps are usually too narrow, and its spin splittings have had only one test against measurement (Sakano et al., arXiv:1205.3005)."}, "notes": ["The bands, and so the gap, were made self-consistent with spin–orbit coupling, with no atom moved.", "The crystal has an inversion, which with time reversal keeps every level twofold, so no band's spins are split.", "The remaining notes are on the crystal's structure and ground state.", "The gap in r²SCAN is typically 20 to 30% too narrow, by our tests."], "caution": "Some of these results are doubtful; see the notes after them.", "structure": {"cell": {"a": 5.143, "c": 7.669}, "sites": [["Ba", "1a", 0, 0, 0], ["Zr", "1b", 0, 0, 0.5], ["P", "2d", "1/3", "2/3", 0.2605], ["O", "2d", "1/3", "2/3", 0.064], ["O", "6g", 0.1028, 0.3532, 0.3313]], "relaxed_in": "r²SCAN", "starting_structure": "a calculated one from the Alexandria database"}, "values": {"r²SCAN_gap_without_the_coupling_eV": 5.09, "r²SCAN_gap_with_the_coupling_eV": 5.06, "valence_top_at": "A", "conduction_bottom_at": "Γ", "valence_spin_splitting_meV": 0, "valence_spin_splitting_coefficient_α_eV_Å": 0, "conduction_spin_splitting_meV": 0, "conduction_spin_splitting_coefficient_α_eV_Å": 0}, "ground_state": {"method": "r²SCAN", "program": "dft", "energy_above_hull_meV_per_atom": 0, "magnetic_order": "none"}, "notes_on_the_results": {"notes": ["Without the coupling, the conduction edge at Γ has three levels within 117 meV. With it, the second pair of levels there lies 104 meV higher than the first, and the third 169 meV higher. The closest fit to one threefold level has a split-off energy of 86 meV, with the reverse of the coupling's sign in p orbitals. That doesn't count as a value, since unrelated levels can fit an energy so far under their spread by chance.", "Without the coupling, the valence edge isn't a threefold level that lies clear of the other bands, so it gets no split-off energy."]}, "run_times": {"this_property": ["r²SCAN+SOC single point with band energies (12 atoms, 75 k-points, with a search for the band edges over many further k-points): 7 s on 16 vCPUs (AMD EPYC)."]}}